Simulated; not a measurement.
{"material": "amorphous Si₇₆H₂₄ at 2.041 g/cm³", "nominal_atomic_percent": {"H": 24.0, "Si": 76.0}, "how_its_cells_were_made": "Learned potentials (NEPs) cooled 6 melts of about 118 atoms (starting temperature 1900 to 2300 K) at 4.5 to 81 K/ps, at the stated density. Of several coolings of each, the amorphous one of lowest energy was annealed by the learned potential PET-MAD. The amorphous ones were 6 from NEP89. VASP, in r²SCAN+rVV10 without spin, then relaxed each glass's atoms at 0 K. Springs hindered gas molecules from forming while it was hot. The density is an input. So fast a quench leaves far more dangling bonds than a real film has, and the composition may really crystallise or unmix.", "cell": "Number 1 of 6. One cell's values scatter about the glass's.", "atoms_in_the_cell": {"H": 28, "Si": 89}, "structure": {"method": "A learned potential's quench, last relaxed in r²SCAN+rVV10 by our DFT code.", "cubic_cell_side_angstrom": 12.717, "positions_angstrom": {"H": [[8.85, 3.46, 3.95], [5.77, 4.8, 3.36], [4.87, 5.55, 5.86], [3.58, 6.37, 8.38], [8.08, 7.68, 6.2], [10.33, 9.31, 3.83], [6.14, 7.46, 4.39], [8.24, 5.09, 8.47], [2.84, 5.54, 3.95], [5.06, 7.44, 2.25], [9.78, 8.9, 7.61], [11.86, 6.11, 7.1], [8.57, 5.13, 6.1], [10.24, 6.82, 5.7], [3.4, 5.49, 0.24], [2.12, 7.07, 1.62], [6.21, 5.65, 9.52], [3.0, 8.63, 3.8], [7.96, 9.44, 5.02], [11.36, 9.02, 5.81], [0.45, 5.79, 1.52], [10.14, 7.38, 9.01], [12.25, 11.07, 3.88], [9.9, 5.15, 2.15], [11.46, 7.35, 1.12], [0.86, 9.71, 3.03], [0.95, 7.6, 7.34], [6.31, 5.6, 1.18]], "Si": [[8.52, 9.4, 11.45], [4.9, 8.69, 6.56], [6.81, 11.73, 7.0], [5.78, 1.41, 9.12], [12.11, 12.12, 4.94], [10.32, 1.02, 2.29], [6.83, 4.78, 2.32], [2.92, 11.46, 5.85], [12.61, 1.02, 1.66], [5.4, 7.67, 11.87], [1.77, 4.52, 6.87], [9.71, 5.52, 5.21], [5.44, 1.84, 0.37], [7.14, 11.97, 3.46], [10.89, 9.72, 7.05], [11.07, 3.41, 8.94], [5.45, 2.93, 11.04], [9.23, 1.17, 6.49], [4.51, 10.87, 9.58], [2.74, 10.4, 10.88], [7.25, 2.65, 1.55], [0.06, 6.03, 10.08], [12.57, 3.21, 7.07], [4.53, 11.01, 1.22], [3.76, 2.47, 4.13], [0.22, 3.61, 3.75], [6.16, 12.2, 10.31], [3.67, 6.1, 11.6], [3.73, 7.87, 8.36], [3.52, 2.09, 1.73], [5.84, 2.53, 5.26], [10.07, 11.72, 6.02], [0.61, 9.79, 1.56], [8.85, 5.76, 3.02], [8.21, 7.81, 2.11], [7.92, 11.37, 9.03], [0.49, 6.24, 7.73], [7.28, 1.58, 3.63], [7.61, 2.55, 10.36], [10.82, 4.19, 0.0], [0.8, 11.71, 6.81], [6.13, 8.11, 3.04], [5.38, 8.72, 9.81], [10.81, 7.22, 10.34], [7.73, 7.47, 12.54], [6.74, 5.68, 8.12], [0.04, 10.11, 8.41], [5.47, 10.33, 3.21], [10.84, 9.25, 11.45], [0.27, 1.02, 7.86], [7.62, 9.09, 9.24], [6.87, 1.29, 6.98], [2.3, 4.3, 4.59], [4.67, 10.93, 7.29], [1.65, 7.28, 11.18], [11.33, 8.84, 0.97], [0.49, 1.23, 3.9], [9.58, 2.15, 4.32], [3.82, 9.25, 12.67], [9.37, 5.85, 11.6], [5.95, 12.3, 12.63], [3.58, 1.26, 8.19], [3.76, 9.58, 4.67], [1.09, 12.0, 11.2], [8.13, 11.61, 12.58], [1.86, 8.86, 9.42], [1.73, 1.07, 9.75], [3.58, 3.65, 8.04], [9.42, 2.34, 0.59], [12.27, 3.89, 10.84], [9.74, 9.53, 2.47], [10.69, 1.24, 8.29], [3.61, 4.18, 10.33], [8.92, 0.89, 11.52], [7.09, 7.86, 7.29], [2.95, 12.52, 1.95], [5.41, 4.4, 6.66], [11.2, 3.69, 5.21], [1.0, 11.95, 0.81], [1.93, 8.16, 0.63], [9.03, 4.32, 9.76], [9.95, 12.42, 9.79], [11.82, 11.07, 10.33], [1.69, 2.94, 11.12], [2.69, 0.4, 4.21], [12.69, 4.38, 1.53], [8.08, 10.91, 5.25], [9.01, 11.7, 2.03], [1.41, 2.71, 0.73]]}}, "density": {"method": "It's an input.", "g_per_cm3": 2.04}, "pressure": {"method": "The static pressure at that density, in r²SCAN+rVV10 by our DFT code.", "known_error": "It was within 1.5 GPa of VASP's in 19 films. It depends on the quench, and isn't a prediction of a deposited film's stress.", "gpa": 1.3}, "thermal_conductivity": {"method": "Calculated by the harmonic theory of Allen and Feldman, in r²SCAN+rVV10 without spin, by our plane-wave PAW DFT code. That relaxed the cell's atoms again at its volume, to 0.003 eV/Å, and found its force constants by perturbation theory, at 500 eV and the k-point (¼, ¼, ¼). They were interpolated to 4×4×4 wavevectors. The long-ranged forces of the Born charges are left out in this cell, where the filled and empty levels at that k-point, which may be a defect's, lie within 0.5 eV, and the levels there are smeared by 0.05 eV. A mode's diffusivity sums its couplings to the others by the heat flux, and we gave that sum's delta function a Gaussian's standard deviation of 1.1 meV, which is four spacings of the lower half of the modes. The modes have Bose–Einstein statistics, and the structure is frozen at every temperature. Anharmonicity, the long free paths of sound waves, any electrons' heat and a film's interfaces are left out.", "known_error": "It failed its check, and can read far too low. For 17 films of silicon nitride, silicon and carbon at room temperature, it gave a median 0.7 of the measured value, and 0.4 to 1.0 for eight in ten. It told them apart no better than one constant does. Hydrogenated silicon came out at a third of the measured value, and a bulk diamond-like carbon at under a tenth. Three carbon films read 0.8 to 1.5 at room temperature, and 0.4 to 0.9 at 100 K.", "cautions": ["Some of these results are doubtful; see the notes after them."], "at_300_k_w_per_m_k": 0.548, "along_x_y_and_z_at_300_k_w_per_m_k": [0.635, 0.482, 0.527], "by_temperature_w_per_m_k": {"100 K": 0.343, "150 K": 0.438, "200 K": 0.493, "250 K": 0.526, "300 K": 0.548, "400 K": 0.572, "500 K": 0.584, "600 K": 0.591}, "notes_on_the_results": {"cautions": ["In this cell, halving or doubling the Gaussian changes the value at 100 K by 12%."]}}, "run_times": ["r²SCAN+rVV10 relaxation, perturbation theory and Allen–Feldman sums in our DFT code (117 atoms): 1,531 s on 16 vCPUs (AMD EPYC)."]}